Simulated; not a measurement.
{"step": "CHC* → CH* + C*", "face": "η₂-CuAl(001)", "about": "Part of a network of reactions for the thermal atomic layer deposition of CuAl on itself. The slab was cut from the crystal at rev-vdW-DF2's lattice (a = 12.064, b = 4.085, c = 6.914 Å), and is 11.3 Å thick, with its lowest 70% of atoms held and Al and Cu outermost. That cell is monoclinic, with β = 124.9°. In rev-vdW-DF2 it had the lowest surface energy of 43 endings of 6 low-index faces that aren't polar, each in its smallest cell, at chemical potentials midway between those of the film's equilibria with its two neighbouring solids. In rev-vdW-DF2's tests of this slab with Cl, CO and an adatom, a finer k-mesh than the energies' moved an energy of adsorption by up to 0.02 eV (1.6%), a wider cell (where the site was the same) by 0.01 eV (1.1%), and more held layers by 0.05 eV (3.6%), where the percentages are of those energies' mean size. The film is taken to be this form of the crystal, though it may grow in another, or be amorphous.", "method": "Plane-wave PAW DFT in our DFT code. rev-vdW-DF2 made the structures and vibrations, from starts that learned potentials proposed, and r²SCAN+rVV10, optB88-vdW and RPBE are single points on those structures. optB88-vdW is close kin to rev-vdW-DF2, so their agreement shows little, and RPBE has no dispersion, so it binds large fragments too weakly. A star marks what is adsorbed. Each fragment is alone in its cell on a clean face, where a film that grows is crowded and rough. Energies are electronic, with no zero-point energy unless they say so. The slab is Al60Cu55, with its lowest 80 atoms held, in a cell of 1.23 nm² by 27.5 Å, with a dipole correction. Its k-mesh is 2×2 shifted for structures and 3×3 shifted for energies, which are extrapolated from a Gaussian smearing of 0.2 eV. Each energy had a search for lower electronic states. rev-vdW-DF2's also tested for a magnet, and the other methods have spin only where it found one. Wavenumbers are with the slab held still, so by the reduced mass the stretch of a bond to one of its atoms is too low, by up to about half where that atom is much the lighter. Reactants and products are each at their lowest found, and apart, from runs that aren't among those timed here. Atoms count as bonded within 1.22 times the sum of their covalent radii plus 0.1 Å, and hollows of different stacking aren't told apart.", "search": "The learned potential PET-MAD began 18 scans and 40 guesses with the bonds half made, and refined the lowest, which it also tried at 24 other places. Another learned potential climbed from 32 copies of the lowest tops. DFT tried 3 of the lowest paths, and a lower one may exist. Moves between sites and conformers are taken to be faster than the step. One calculator jumped between all these structures, which is the likely cause of any warning on its trajectory's energy.", "known_errors": ["Against 15 barriers of small molecules on Ru, Rh, Ir and NiAl, derived from measurements (three are those of functionals that match molecular beams, one of them RPBE), the mean absolute error was 0.41 eV (46% of the mean size) in rev-vdW-DF2, 0.50 (55%) in r²SCAN+rVV10, 0.35 (39%) in optB88-vdW and 0.16 (18%) in RPBE. On average rev-vdW-DF2 put the 7 from the gas 0.56 eV (77%) too low, the 5 splittings on the surface 0.29 eV (31%) too low and the 3 recombinations 0.28 eV (22%) too high. In rev-vdW-DF2, 29 differences between them of over 0.2 eV (0.87 on average) were 58% off, and 86% had the right sign. So rev-vdW-DF2 missed our pass mark (0.2 eV and 25%, with differences under 50% off and 85% right in sign). RPBE met it. Trends between faces are barely tested. No measured case had a halogen, a precursor or a large ligand, or was on Mo or a silicide.", "A random 162 steps were searched again on PET-MAD alone, about three times as hard and from another seed. In rev-vdW-DF2 its top was over 0.1 eV lower (about 14% of a typical barrier) in 24, and that much higher in 11. Only 10 of the lower ones were converged saddles that lead to the products, and those were at most 0.5 eV lower.", "As a test of the program alone, VASP made r²SCAN+rVV10 single points on the same structures for 1099 steps of smaller fragments without spin. Its barriers differed from our DFT code's by a mean 0.004 eV (0.6% of their mean size), and by at most 0.03."], "outcome": "The top is a saddle that was converged on DFT's forces, with a negative curvature along its mode. DFT relaxations from its two sides gave the structures before and after it. Those could stop at 0.05 eV/Å, so either may be a shelf and no true minimum.", "top_above_the_reactants_eV": {"rev-vdW-DF2": 1.75, "r²SCAN+rVV10": 1.85, "optB88-vdW": 1.8, "RPBE": 1.94, "range": "0.19 eV, 10% of their mean size (0.10 eV without RPBE)"}, "reaction_energy_eV": {"rev-vdW-DF2": 0.18, "r²SCAN+rVV10": 0.22, "optB88-vdW": 0.17, "RPBE": 0.3, "range": "0.13 eV, 60% of their mean size (0.05 eV without RPBE)", "signs": "agree"}, "rates": {"about": "By transition-state theory, at kT/h over the highest in free energy of the top and the two sides, with no tunnelling, diffusion or count of equivalent paths. Where two fragments meet, a constant is per site, and is to be multiplied by both coverages. The adsorbate's atoms vibrate harmonically on a rigid slab, with imaginary modes and those under 50 cm⁻¹ raised to that, which understates the entropy of what is loosely bound.", "°C": [200, 300, 400], "forward": {"rev-vdW-DF2_zero_point_change_to_the_top_eV": -0.04, "rev-vdW-DF2_prefactor_over_the_top_at_300_°C_per_s": "1.2e+12", "log10_rate_constant_per_s": {"rev-vdW-DF2": [-6.2, -3.0, -0.8], "r²SCAN+rVV10": [-7.2, -3.8, -1.5], "optB88-vdW": [-6.6, -3.4, -1.1], "RPBE": [-8.1, -4.6, -2.1], "range": [1.9, 1.6, 1.3], "range_without_RPBE": [1.0, 0.8, 0.7]}}, "backward": {"rev-vdW-DF2_zero_point_change_to_the_top_eV": -0.03, "rev-vdW-DF2_prefactor_over_the_top_at_300_°C_per_s": "8.5e+12", "log10_rate_constant_per_s": {"rev-vdW-DF2": [-3.6, -0.7, 1.4], "r²SCAN+rVV10": [-4.2, -1.2, 1.0], "optB88-vdW": [-4.2, -1.1, 1.0], "RPBE": [-4.2, -1.2, 0.9], "range": [0.6, 0.5, 0.5], "range_without_RPBE": [0.6, 0.5, 0.4]}}}, "in_rev-vdW-DF2": {"apart": {"CHC*": "C to 2 Al; C to 1 Al", "CH*": "C to 2 Al and 2 Cu", "C*": "C to 3 Al and 2 Cu"}, "along_the_path": {"before": {"eV_against_the_top_on_the_structures_mesh": -1.72, "parting_C1–C2_Å": 1.42, "bonded": "C to 2 Al and 2 Cu; C to 1 Al and 1 Cu"}, "top": {"eV_against_the_top_on_the_structures_mesh": 0.0, "parting_C1–C2_Å": 2.07, "bonded": "C to 3 Al and 2 Cu; C to 2 Al and 1 Cu"}, "after": {"eV_against_the_top_on_the_structures_mesh": -1.45, "parting_C1–C2_Å": 3.18, "bonded": "C to 3 Al and 2 Cu; C to 2 Al and 2 Cu"}}, "at_the_top": {"bonds_to_the_slab_Å": {"C1–Cu(s)": [2.06, 2.13], "C1–Al(s)": [2.06, 2.15, 2.21], "C2–Al(s)": [1.92, 2.16], "C2–Cu(s)": [2.0]}, "own_bonds_Å": {"C2–H3": 1.1}, "bader_charge_e": -2.97, "bader_charges_e": {"C1": -1.74, "C2": -1.3, "H3": 0.06}, "work_function_eV": {"clean": 4.09, "with_it": 4.1}, "d_band_centre_of_the_bonded_atoms_when_clean_eV": -3.68, "largest_move_of_a_slab_atom_Å": 0.77, "wavenumbers_cm-1": "330i 322 378 445 478 551 752 799 3037", "structure_Å": "C1 0.00 0.00 0.64; C2 -0.51 1.94 1.14; H3 -0.41 2.04 2.23; Cu(s) -0.16 -0.16 -1.48; Al(s) -1.88 1.04 0.15; Al(s) 1.88 -0.70 0.17; Cu(s) 1.06 1.62 -0.06; Al(s) -1.11 -1.80 0.27; Al(s) -0.15 3.76 0.03"}}, "notes_on_the_results": {"doubts": ["The top moves an atom of the slab by 0.77 Å, so it doesn't simply lie on the face as that was cut."]}, "run_times": ["a search for a fragment's poses with the learned potential PET-MAD (118 atoms): 316 s on 16 vCPUs (Intel Xeon).", "a search for a step's saddles with the learned potential PET-MAD (118 atoms): 552 s on 16 vCPUs (AMD EPYC).", "rev-vdW-DF2 search for a saddle and its ends in our DFT code, with the learned potential PET-MAD choosing the steps (118 atoms): 1,908 s on 16 vCPUs (Intel Xeon).", "rev-vdW-DF2 relaxation of a slab in our DFT code (115 atoms): 109 s on 16 vCPUs (Intel Xeon).", "rev-vdW-DF2 single point on a slab in our DFT code, with a search for lower electronic states, 3 runs (115 to 118 atoms): 61 to 696 s each on 16 vCPUs (AMD EPYC, Intel Xeon).", "r²SCAN+rVV10 single point on a slab in our DFT code, with a search for lower electronic states, 2 runs (115 to 118 atoms): 171 to 319 s each on 16 vCPUs (AMD EPYC, Intel Xeon).", "optB88-vdW single point on a slab in our DFT code, with a search for lower electronic states, 2 runs (115 to 118 atoms): 54 to 266 s each on 16 vCPUs (AMD EPYC, Intel Xeon).", "RPBE single point on a slab in our DFT code, with a search for lower electronic states, 2 runs (115 to 118 atoms): 43 to 52 s each on 16 vCPUs (AMD EPYC).", "searches for saddles and their ends with a learned potential, and not DFT (118 atoms): 6 s on one shared H100.", "rev-vdW-DF2 force constants of an adsorbate by finite differences in our DFT code (118 atoms): 522 s on 16 vCPUs (AMD EPYC)."]}